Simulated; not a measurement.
{"formula": "K2Pb2O3", "space_group": "I2_13", "property": "band gap under pressure", "method": {"name": "r²SCAN, from cells of slightly less and more volume with the shape and atoms relaxed, at 0 K", "program": "dft", "known_error": "In our tests of r²SCAN on nine mostly stiff crystals without moments, the gap's dE/d ln V was on average 1.0 eV from the measured one and its dE/dP 7 meV per GPa, though a soft crystal's error per GPa can be many times that."}, "notes": ["The slopes leave out spin–orbit coupling, which can change them.", "The remaining notes are on the crystal's structure and ground state.", "The gap in r²SCAN is typically 20 to 30% too narrow, by our tests.", "With spin–orbit coupling a gap in r²SCAN is usually too narrow, so it needn't be nearer the real one than the gap without."], "caution": "The crystal's structure or ground state is in some doubt; see the notes after the results.", "structure": {"cell": {"a": 8.45}, "sites": [["K", "8a", 0.0239, 0.0239, 0.0239], ["Pb", "8a", 0.2567, 0.2567, 0.2567], ["O", "12b", 0.2858, 0, 0.25]], "relaxed_in": "r²SCAN", "starting_structure": "a measured one from the Crystallography Open Database"}, "values": {"gap_slope_with_pressure_meV_per_GPa": -74.3, "gap_slope_with_log_volume_eV": 1.82, "least_direct_gap_slope_with_log_volume_eV": 2.02, "hydrostatic_bulk_modulus_GPa": 24.5}, "ground_state": {"method": "r²SCAN", "program": "dft", "energy_above_hull_meV_per_atom": 0, "band_gap_eV": 1.99, "band_gap_with_spin_orbit_eV": 1.4, "magnetic_order": "none"}, "notes_on_the_results": {"notes": ["With 2% less and more volume (steps of 0.02 in ln V), and the shape and atoms relaxed, the pressure changes by +0.52 and −0.46 GPa, which is a bulk modulus of 24.5 GPa.", "The r²SCAN gap changes by −37 meV when squeezed and by +36 meV when stretched, so dE/d ln V is 1.82 eV and dE/dP is −74.3 meV per GPa.", "The least direct gap changes by −41 meV when squeezed and by +40 meV when stretched, so its dE/d ln V is 2.02 eV and its dE/dP is −82.5 meV per GPa.", "The remaining notes are on the crystal's structure and ground state.", "Learned potentials relaxed some other structures of this formula and put them higher, and DFT didn't calculate them, so one may still be lower."]}, "run_times": {"this_property": ["r²SCAN relaxation in a fixed cell, 3 runs (14 atoms, 5×5×5 k-mesh): from 9 s (3 steps) to 11 s (4 steps) on 16 vCPUs (AMD EPYC), summing to 30 s.", "r²SCAN single point with band energies, 3 runs (14 atoms, bands at 10 k-points): from 11 s (3×3×3 k-mesh) to 14 s (32 k-points) on 4 vCPUs (AMD EPYC), summing to 38 s.", "Together these used 11 vCPU-minutes."]}}